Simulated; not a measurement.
{"formula": "SrPt2Ga", "space_group": "R-3m", "property": "relaxed structure and formation energy", "method": {"name": "r²SCAN", "program": "our DFT code", "known_error": "On alloys and other crystals with few anions or none in our tests, it missed measured formation enthalpies by 0.05 eV per atom and volumes by 1.5% on average. Its competing phases and elements may have used any of our builds. Put on one zero, their energies agreed within 0.13 meV per atom in nine of ten, but about one magnetic run in fifty ended in another state."}, "notes": ["A learned potential took the relaxation's first steps, and DFT finished it. No distortion of lower symmetry was looked for, except any that an order of spins or orbitals brings, so the crystal may be unstable against one.", "The values with spin–orbit coupling rest on a further run, with no atom moved. All the others leave it out. In our tests on six compounds, our DFT code and VASP differed by 0.01 eV per atom on average in the coupling's effect on the formation energy.", "The hull is built from a list of measured and predicted phases of these elements, in the same method. Most of those were relaxed by a learned potential and then loosely by DFT, which in a few left the potential's cell as it was.", "In our tests the cohesive energies of 22 transition metals missed by 0.4 eV per atom on average, and a compound carries its elements' errors in proportion.", "The states at the Fermi level are averaged over about 0.1 eV.", "A label such as Sr1 counts that element's sites, in the structure's order.", "The formation energy is relative to fcc Sr (ferromagnetic in r²SCAN, unlike the real metal; the moments lower that metal by about 8 meV per Sr atom), fcc Pt and α-Ga.", "Our list of phases has no other structure of this formula, so none was compared."], "values": {"formation_energy_eV_per_atom": -0.945, "energy_above_hull_meV_per_atom": 2, "cohesive_energy_eV_per_atom": 4.94, "band_gap_eV": 0.0, "states_at_fermi_level_per_eV_per_atom": 0.38, "unenhanced_sommerfeld_coefficient_mJ_per_K2_per_mol_of_atoms": 0.9, "density_g_per_cm3": 11.85, "volume_Å3_per_atom": 19.18, "magnetic_order": "none", "formation_energy_with_spin_orbit_eV_per_atom": -0.914, "band_gap_with_spin_orbit_eV": 0.0, "states_at_fermi_level_with_spin_orbit_per_eV_per_atom": 0.41, "dimensions_of_bonding": 3, "is_polar": false, "nearest_neighbours_Å": {"Pt–Ga": 2.55, "Sr–Pt": 3.21, "Sr–Ga": 3.29}, "neighbours": {"Sr1": "6 Ga at 3.29 Å, 2 Sr at 3.44 Å and 12 Pt at 3.46 Å", "Sr2": "9 Pt (6 at 3.21 and 3 at 3.25 Å), 3 Ga at 3.35 Å and 4 Sr (1 at 3.44 and 3 at 3.54 Å)", "Pt": "3 Ga (1 at 2.55, 1 at 2.58 and 1 at 2.69 Å), 4 Pt (2 at 2.84 and 2 at 2.85 Å) and 5 Sr (2 at 3.21, 1 at 3.25 and 2 at 3.46 Å)", "Ga1": "6 Pt at 2.69 Å and 6 Sr at 3.35 Å [icosahedron]", "Ga2": "6 Pt (3 at 2.55 and 3 at 2.58 Å), 3 Sr at 3.29 Å and 3 Ga at 3.29 Å"}, "lowest_mixture_of_other_formulas": [{"formula": "SrPt3Ga2", "space_group": "P6/mmm", "share_of_atoms": 0.6, "formation_energy_eV_per_atom": -0.947, "structure_is_by_analogy": true}, {"formula": "Sr2Pt2Ga", "space_group": "C2/c", "share_of_atoms": 0.25, "formation_energy_eV_per_atom": -0.946, "structure_is_by_analogy": true}, {"formula": "SrPt2", "space_group": "Fd-3m", "share_of_atoms": 0.15, "formation_energy_eV_per_atom": -0.946, "structure_is_from": "the Materials Project"}], "energy_above_that_mixture_meV_per_atom": 2}, "structure": {"cell": {"a": 5.692, "c": 24.607}, "sites": [["Sr", "3a", 0, 0, 0], ["Sr", "6c", 0, 0, 0.1398], ["Pt", "18h", 0.1671, 0.8329, 0.2535], ["Ga", "3b", 0, 0, 0.5], ["Ga", "6c", 0, 0, 0.3324]], "relaxed_in": "r²SCAN", "before_relaxation": {"source": "a guess, made by putting other elements into another crystal's structure, and relaxing or resizing it with learned potentials", "space_group": "R-3m", "cell": {"a": 5.696, "c": 24.641}, "sites": [["Sr", "3a", 0, 0, 0], ["Sr", "6c", 0, 0, 0.1402], ["Pt", "18h", 0.1664, 0.8336, 0.2532], ["Ga", "3b", 0, 0, 0.5], ["Ga", "6c", 0, 0, 0.333]]}}, "notes_on_the_results": {"notes": ["The relaxed crystal is itself among the listed phases, one built by analogy with a form of SrPdPt₂.", "No lower state came from starting with parallel spins."]}, "run_times": {"relaxation_and_ground_state": ["The learned potential PET-MAD, first guess at the structure, which DFT may not use (12 atoms): 17 s on 4 vCPUs (AMD EPYC).", "Our DFT code, r²SCAN single point, 5 runs (12 atoms): from 9 s (49 k-points, spin-polarised) to 23 s (196 k-points, spin-polarised, light settings) on 4 vCPUs (AMD EPYC), summing to 82 s.", "Our DFT code, r²SCAN relaxation (12 atoms, 196 k-points, 5 steps): 10 s on 16 vCPUs (AMD EPYC).", "Our DFT code, r²SCAN single point with band energies (12 atoms, 196 k-points, bands at 151 k-points): 16 s on 16 vCPUs (AMD EPYC).", "Our DFT code, r²SCAN single point with density of states (12 atoms, 108 k-points, 864-point k-mesh for the density of states): 12 s on 16 vCPUs (AMD EPYC).", "Our DFT code, r²SCAN+SOC single point with density of states (12 atoms, 108 k-points, 864-point k-mesh for the density of states): 34 s on 16 vCPUs (AMD EPYC).", "Together these used 26 vCPU-minutes."]}}